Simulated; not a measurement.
{"material": "amorphous Si₆₄B₃₆ at 2.424 g/cm³", "nominal_atomic_percent": {"B": 36.0, "Si": 64.0}, "how_its_cells_were_made": "Learned potentials (NEPs) cooled 6 melts of about 100 atoms (starting temperature 2300 to 2800 K) at 4.9 to 24 K/ps, at the stated density. Of several coolings of each, the amorphous one of lowest energy was annealed by the learned potential PET-MAD. The amorphous ones were 6 from NEP89. VASP, in r²SCAN+rVV10 without spin, then relaxed each glass's atoms at 0 K. Springs hindered gas molecules from forming while it was hot. The density is an input. So fast a quench leaves far more dangling bonds than a real film has, and the composition may really crystallise or unmix.", "cell": "Number 4 of 6. One cell's values scatter about the glass's.", "atoms_in_the_cell": {"B": 36, "Si": 64}, "structure": {"method": "A learned potential's quench, last relaxed in r²SCAN+rVV10 by our DFT code.", "cubic_cell_side_angstrom": 11.442, "positions_angstrom": {"B": [[7.58, 7.43, 3.2], [4.81, 0.8, 5.01], [5.49, 4.37, 2.78], [6.06, 7.76, 2.56], [7.95, 2.91, 2.64], [5.12, 1.52, 2.09], [7.0, 11.25, 9.78], [7.83, 10.58, 11.17], [8.27, 8.75, 4.15], [10.56, 0.82, 4.37], [5.52, 0.27, 3.44], [7.05, 9.54, 9.98], [6.06, 8.09, 5.72], [7.31, 7.88, 6.89], [7.47, 7.33, 1.48], [5.26, 7.15, 10.42], [0.73, 1.15, 4.7], [7.44, 9.03, 5.53], [4.33, 2.53, 4.76], [6.54, 8.41, 4.11], [5.51, 8.76, 10.61], [5.3, 7.69, 7.02], [6.87, 3.98, 1.69], [7.1, 4.27, 3.4], [4.06, 1.32, 3.51], [5.7, 2.21, 5.64], [4.29, 3.04, 2.99], [9.53, 9.28, 3.24], [2.53, 9.39, 10.85], [11.0, 2.47, 4.48], [6.54, 0.82, 4.87], [6.77, 2.17, 1.45], [5.31, 3.18, 1.48], [4.5, 0.63, 10.04], [1.23, 2.74, 4.29], [1.47, 4.68, 1.5]], "Si": [[4.4, 0.48, 0.56], [4.34, 3.66, 11.19], [4.38, 2.44, 9.17], [1.42, 4.57, 9.4], [9.86, 10.69, 11.02], [6.85, 6.11, 9.74], [7.43, 10.94, 6.07], [1.46, 0.09, 6.33], [10.2, 7.62, 9.32], [5.2, 9.72, 2.88], [0.65, 6.3, 6.47], [9.58, 4.54, 11.22], [9.54, 2.25, 10.88], [6.84, 9.04, 0.62], [7.88, 8.07, 8.81], [10.1, 5.12, 7.03], [8.06, 6.07, 6.44], [3.07, 6.28, 9.35], [10.63, 0.87, 9.38], [1.41, 8.65, 0.84], [10.26, 6.06, 3.05], [1.57, 1.31, 0.75], [10.62, 5.29, 9.3], [4.72, 6.25, 2.47], [2.26, 6.49, 1.53], [9.42, 7.89, 1.82], [9.67, 3.11, 5.88], [6.62, 4.78, 7.8], [2.48, 8.52, 9.03], [2.1, 0.87, 3.1], [1.55, 9.98, 2.79], [9.54, 11.21, 2.97], [2.69, 3.24, 5.67], [7.53, 1.16, 11.3], [4.14, 5.96, 0.04], [9.48, 1.47, 7.53], [2.02, 3.5, 11.43], [2.32, 2.91, 8.02], [0.56, 6.94, 4.24], [7.55, 5.5, 0.46], [2.84, 5.53, 5.97], [3.29, 9.25, 4.12], [2.95, 6.92, 4.0], [5.19, 10.31, 9.33], [7.37, 0.74, 8.07], [11.42, 9.8, 6.29], [3.63, 10.8, 5.88], [10.68, 0.92, 1.07], [1.37, 0.86, 8.6], [9.69, 11.26, 5.96], [4.22, 9.28, 7.55], [2.52, 11.33, 10.45], [2.31, 3.46, 2.75], [7.44, 0.93, 3.02], [10.66, 8.52, 11.41], [10.01, 2.63, 2.66], [10.99, 4.49, 1.61], [7.44, 2.85, 4.79], [0.46, 8.19, 7.86], [4.58, 5.94, 7.57], [11.31, 9.14, 4.08], [8.22, 5.76, 4.14], [6.04, 2.56, 7.59], [4.3, 9.64, 0.58]]}}, "density": {"method": "It's an input.", "g_per_cm3": 2.42}, "pressure": {"method": "The static pressure at that density, in r²SCAN+rVV10 by our DFT code.", "known_error": "It was within 1.5 GPa of VASP's in 19 films. It depends on the quench, and isn't a prediction of a deposited film's stress.", "gpa": 1.9}, "thermal_conductivity": {"method": "Calculated by the harmonic theory of Allen and Feldman, in r²SCAN+rVV10 without spin, by our plane-wave PAW DFT code. That relaxed the cell's atoms again at its volume, to 0.003 eV/Å, and found its force constants by perturbation theory, at 500 eV and the k-point (¼, ¼, ¼). They were interpolated to 4×4×4 wavevectors. The long-ranged forces of the Born charges are left out in this cell, where the filled and empty levels at that k-point, which may be a defect's, lie within 0.5 eV, and the levels there are smeared by 0.05 eV. A mode's diffusivity sums its couplings to the others by the heat flux, and we gave that sum's delta function a Gaussian's standard deviation of 1.3 meV, which is four spacings of the lower half of the modes. The modes have Bose–Einstein statistics, and the structure is frozen at every temperature. Anharmonicity, the long free paths of sound waves, any electrons' heat and a film's interfaces are left out.", "known_error": "It failed its check, and can read far too low. For 17 films of silicon nitride, silicon and carbon at room temperature, it gave a median 0.7 of the measured value, and 0.4 to 1.0 for eight in ten. It told them apart no better than one constant does. Hydrogenated silicon came out at a third of the measured value, and a bulk diamond-like carbon at under a tenth. Three carbon films read 0.8 to 1.5 at room temperature, and 0.4 to 0.9 at 100 K.", "cautions": ["Some of these results are doubtful; see the notes after them."], "at_300_k_w_per_m_k": 0.796, "along_x_y_and_z_at_300_k_w_per_m_k": [0.755, 0.791, 0.843], "by_temperature_w_per_m_k": {"100 K": 0.437, "150 K": 0.601, "200 K": 0.698, "250 K": 0.758, "300 K": 0.796, "400 K": 0.839, "500 K": 0.861, "600 K": 0.874}, "notes_on_the_results": {"cautions": ["In this cell, halving or doubling the Gaussian changes the value at 100 K by 14%."]}}, "run_times": ["r²SCAN+rVV10 relaxation, perturbation theory and Allen–Feldman sums in our DFT code (100 atoms): 492 s on 16 vCPUs (AMD EPYC)."]}